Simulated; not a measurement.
{"formula": "Sr2CuAl7", "space_group": "P-4m2", "property": "plasma frequency and Fermi velocity", "method": {"name": "r²SCAN", "program": "The DFT code and BoltzTraP2 26.3.1", "known_error": "In our tests on 28 metals, its plasma frequencies missed the measured ones by 13% in the median and were mostly too high, most of all in the magnets Fe and FeSn, at 1.7 and 2.6 times the measured."}, "notes": ["BoltzTraP2 interpolated the bands from 1536 irreducible k-points. The sums over the Fermi surface are at 300 K, without spin–orbit coupling. The plasma frequency is Drude's, unscreened. All electrons are taken to have one mean free path λ, which isn't calculated. Correlations that make electrons heavier are left out."], "values": {"plasma_frequency_eV": 4.14, "rms_fermi_velocity_1e5_m_per_s": 7.44, "resistivity_times_mean_free_path_1e-16_ohm_m2": 22.6, "lowest_plasma_frequency_eV": 1.93, "highest_plasma_frequency_eV": 4.88, "resistivity_times_mean_free_path_along_best_axis_1e-16_ohm_m2": 16.8, "resistivity_times_mean_free_path_along_worst_axis_1e-16_ohm_m2": 71.7}, "structure": {"cell": {"a": 4.338, "c": 11.341}, "sites": [["Sr", "2g", 0, 0.5, 0.2431], ["Cu", "1a", 0, 0, 0], ["Al", "1b", 0.5, 0.5, 0], ["Al", "1c", 0.5, 0.5, 0.5], ["Al", "1d", 0, 0, 0.5], ["Al", "2g", 0, 0.5, 0.6404], ["Al", "2g", 0, 0.5, 0.8747]], "relaxed_in": "r²SCAN", "starting_structure": "a calculated one from the Alexandria database"}, "ground_state": {"method": "r²SCAN", "program": "dft", "energy_above_hull_meV_per_atom": 43, "magnetic_order": "none"}, "notes_on_the_results": {"notes": ["The plasma frequency is 4.88 eV in the ab plane and 1.93 along c, with a root mean square of 4.14. On their own k-mesh, these sums have 0.25 states per eV and atom at the Fermi level.", "The resistivity times λ is 16.8 × 10⁻¹⁶ Ω m² in the ab plane and 71.7 along c, with a harmonic mean of 22.6."]}, "run_times": {"this_property": ["r²SCAN single point with band energies, 7 runs (10 atoms, 200 k-points): from 13 s (bands at 45 k-points) to 71 s (bands at 320 k-points) on 4 vCPUs, summing to 5.1 min.", "r²SCAN single point with band energies (10 atoms, 200 k-points, bands at 320 k-points): 17 s on 16 vCPUs (AMD EPYC).", "r²SCAN single point with band energies (10 atoms, 200 k-points, bands at 1,536 k-points): 4 s on one H100 GPU.", "BoltzTraP2, band interpolation and Boltzmann transport, 5 runs (10 atoms): from 3 s (4 bands, 45 irreducible k-points) to 17 s (5 bands, 1,536 irreducible k-points) on 4 vCPUs (Intel Xeon), summing to 36 s.", "Together these used 27 vCPU-minutes and 4 s of an H100."]}}